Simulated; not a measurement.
{"formula": "V4O9", "space_group": "C2/m", "property": "magnetic ground state among collinear orders", "method": {"name": "r²SCAN+U (U = 1 eV on V)", "program": "dft", "known_error": "On oxides and halides with a U in our tests, it told rightly whether a magnet has a net moment or is an antiferromagnet in 158 of 184, missed measured ordered moments by 0.3 μB on average, and gave an order to 10 of 11 that really have none. Its competing phases and elements may have used one too. Put on one zero, their energies agreed within 0.13 meV per atom in nine of ten, but about one magnetic run in fifty ended in another state."}, "notes": ["The moments are spins alone, and a site's is that within a sphere whose radius is about 0.4 of its atom's shortest bond.", "A label such as V1 counts that element's sites, in the structure's order.", "A U can give moments to a compound with one d electron that really has none, as it does the metal SrVO₃, and VO₂, whose ions really pair.", "With a U, an order of the d orbitals can distort a crystal far more than it really does."], "caution": "Some of these results are doubtful; see the notes after them.", "values": {"magnetic_order": "ferromagnetic", "kind_of_order_is_decided_in_this_method": false, "net_moment_μB_per_formula_unit": 2.0, "magnetisation_T": 0.13, "site_moments_μB": {"V1": 0.69, "V4": 0.67, "V2": 0.68, "V3": 0.68, "V5": 0.09, "V6": 0.09, "O2": -0.11, "O3": -0.12, "O1": -0.12, "O4": -0.13}}, "structure": {"cell": {"a": 8.198, "b": 10.354, "c": 16.524, "beta": 90.28}, "sites": [["V", "4i", 0.1406, 0, 0.3479], ["V", "4i", 0.1555, 0, 0.1069], ["V", "4i", 0.2105, 0, 0.578], ["V", "4i", 0.2222, 0, 0.8767], ["V", "8j", 0.0175, 0.2874, 0.6488], ["V", "8j", 0.0195, 0.2855, 0.8535], ["O", "4i", 0.1207, 0, 0.2512], ["O", "4i", 0.1837, 0, 0.4821], ["O", "4i", 0.1894, 0, 0.0118], ["O", "4i", 0.2419, 0, 0.7809], ["O", "8j", 0.0332, 0.1236, 0.8859], ["O", "8j", 0.0394, 0.1224, 0.6191], ["O", "8j", 0.0402, 0.2859, 0.25], ["O", "8j", 0.1188, 0.3655, 0.094], ["O", "8j", 0.1259, 0.3688, 0.4031], ["O", "8j", 0.1961, 0.3618, 0.6426], ["O", "8j", 0.1996, 0.36, 0.8592]], "relaxed_in": "r²SCAN+U (U = 1 eV on V)", "starting_structure": "a calculated one from the Materials Project"}, "ground_state": {"method": "r²SCAN+U", "program": "dft", "energy_above_hull_meV_per_atom": 1}, "notes_on_the_results": {"notes": ["By their coarse meshes of k-points, the list's energies can be several meV off.", "The runs in the list of orders had another structure, spin state or filling of the orbitals than the ground state, so their energies don't measure the coupling of its spins.", "The crystal's relaxation began in space group Cmcm with 52 atoms in the primitive cell, and didn't keep that symmetry.", "The magnetic order is undecided, since the lowest states are too close to rank with confidence. One of them has opposed spins and no net moment, and the values are for another.", "This is the lowest state found from 78 collinear starts. The list's distances and energies, per magnetic atom, are from rougher runs with fewer k-points, on one structure from earlier in the search, far from the final one. With the two compared states relaxed and with the full k-points, the best other state (spins opposed in half of the pairs at 2.98 Å, half at 3.80 Å and half at 4.46 Å) lies 0.4 meV per magnetic atom higher. The gap depends on the order: in r²SCAN+U and on the same k-points, another state, with opposed spins and no net moment, has a gap that is 0.08 eV wider. The list leaves out further states, from +61 up. The atoms that count as magnetic here are half of the V.", "Parallel spins gain 583 meV per magnetic atom by a distortion that changes the crystal's symmetry, to which an opposed order led, and the comparison allows for that.", "The electrons with a U may settle in several states, and this is the lowest that a search found in this cell. The orbitals with a U have less symmetry than the starting structure, and the atoms were free to follow."]}}